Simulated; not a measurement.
{"formula": "La3Pt4Sb4", "space_group": "Immm", "property": "relaxed structure and formation energy", "method": {"name": "r²SCAN", "program": "our DFT code", "known_error": "On compounds other than oxides and halides in our tests, it missed measured formation enthalpies by 0.06 eV per atom and volumes by 1.6% on average. Its competing phases and elements may have used any of our builds. Put on one zero, their energies agreed within 0.13 meV per atom in nine of ten, but about one magnetic run in fifty ended in another state."}, "notes": ["A learned potential took the relaxation's first steps, and DFT finished it. No distortion of lower symmetry was looked for, except any that an order of spins or orbitals brings, so the crystal may be unstable against one.", "The values with spin–orbit coupling rest on a further run, with no atom moved. All the others leave it out. In our tests on six compounds, our DFT code and VASP differed by 0.01 eV per atom on average in the coupling's effect on the formation energy.", "The hull is built from a list of measured and predicted phases of these elements, in the same method. Most of those were relaxed by a learned potential and then loosely by DFT, which in a few left the potential's cell as it was.", "In our tests the cohesive energies of 22 transition metals missed by 0.4 eV per atom on average, and a compound carries its elements' errors in proportion.", "The states at the Fermi level are averaged over about 0.1 eV.", "A label such as La1 counts that element's sites, in the structure's order.", "The formation energy is relative to double hcp La, fcc Pt and rhombohedral Sb.", "Our list of phases has no other structure of this formula, so none was compared."], "structure": {"cell": {"a": 4.44, "b": 4.661, "c": 26.227}, "sites": [["La", "2a", 0, 0, 0], ["La", "4j", 0.5, 0, 0.3452], ["Pt", "4i", 0, 0, 0.2545], ["Pt", "4j", 0.5, 0, 0.0955], ["Sb", "4i", 0, 0, 0.4453], ["Sb", "4j", 0.5, 0, 0.1951]], "relaxed_in": "r²SCAN", "before_relaxation": {"source": "a guess, made by putting other elements into a known structure and scaling its cell", "space_group": "Immm", "cell": {"a": 4.409, "b": 4.653, "c": 26.712}, "sites": [["La", "2a", 0, 0, 0], ["La", "4j", 0.5, 0, 0.3455], ["Pt", "4i", 0, 0, 0.2529], ["Pt", "4j", 0.5, 0, 0.0956], ["Sb", "4i", 0, 0, 0.4459], ["Sb", "4j", 0.5, 0, 0.194]]}}, "values": {"formation_energy_eV_per_atom": -1.109, "energy_above_hull_meV_per_atom": 77, "cohesive_energy_eV_per_atom": 5.17, "band_gap_eV": 0.0, "states_at_fermi_level_per_eV_per_atom": 0.3, "unenhanced_sommerfeld_coefficient_mJ_per_K2_per_mol_of_atoms": 0.7, "density_g_per_cm3": 10.3, "volume_Å3_per_atom": 24.68, "magnetic_order": "none", "formation_energy_with_spin_orbit_eV_per_atom": -1.082, "band_gap_with_spin_orbit_eV": 0.0, "states_at_fermi_level_with_spin_orbit_per_eV_per_atom": 0.31, "dimensions_of_bonding": 3, "is_polar": false, "nearest_neighbours_Å": {"Pt–Sb": 2.56, "La–Pt": 3.25}, "neighbours": {"La1": "4 Pt at 3.35 Å and 8 Sb at 3.52 Å", "La2": "8 Pt (2 at 3.25, 2 at 3.50 and 4 at 3.57 Å) and 6 Sb (4 at 3.39 and 2 at 3.44 Å) [1 more Sb at 3.94 Å]", "Pt1": "4 Sb (2 at 2.68 and 2 at 2.71 Å), 4 Pt at 3.23 Å and 4 La (2 at 3.25 and 2 at 3.50 Å)", "Pt2": "3 Sb (2 at 2.56 and 1 at 2.61 Å) and 6 La (2 at 3.35 and 4 at 3.57 Å)", "Sb1": "2 Pt at 2.56 Å (131° apart), 1 Sb at 2.87 Å and 6 La (2 at 3.44 and 4 at 3.52 Å)", "Sb2": "5 Pt (1 at 2.61, 2 at 2.68 and 2 at 2.71 Å) and 4 La at 3.39 Å [1 more La at 3.94 Å]"}, "lowest_mixture_of_other_formulas": [{"formula": "LaPtSb", "space_group": "P6_3mc", "share_of_atoms": 0.788, "formation_energy_eV_per_atom": -1.339, "structure_is_by_analogy": true}, {"formula": "PtSb2", "space_group": "Pa-3", "share_of_atoms": 0.151, "formation_energy_eV_per_atom": -0.53, "structure_is_from": "the Materials Project"}, {"formula": "LaPt5", "space_group": "P6/mmm", "share_of_atoms": 0.061, "formation_energy_eV_per_atom": -0.83, "structure_is_from": "the Materials Project"}], "energy_above_that_mixture_meV_per_atom": 77}, "notes_on_the_results": {"notes": ["No lower state came from starting with parallel spins."]}, "run_times": {"relaxation_and_ground_state": ["The learned potential PET-MAD, first guess at the structure, which DFT may not use (11 atoms): 11 s on 4 vCPUs (AMD EPYC).", "Our DFT code, r²SCAN single point, 4 runs (11 atoms): from 12 s (120 k-points, light settings) to 25 s (120 k-points, spin-polarised, light settings) on 4 vCPUs (Intel Xeon), summing to 83 s.", "Our DFT code, r²SCAN single point (11 atoms, 432 k-points): 12 s on 16 vCPUs (AMD EPYC).", "Our DFT code, r²SCAN relaxation (11 atoms, 144 k-points, 6 steps): 17 s on 16 vCPUs (AMD EPYC).", "Our DFT code, r²SCAN single point with band energies (11 atoms, 200 k-points, bands at 142 k-points): 14 s on 16 vCPUs (AMD EPYC).", "Our DFT code, r²SCAN single point with density of states (11 atoms, 147 k-points, 1,176-point k-mesh for the density of states): 14 s on 16 vCPUs (AMD EPYC).", "Our DFT code, r²SCAN+SOC single point with density of states (11 atoms, 147 k-points, 1,176-point k-mesh for the density of states): 59 s on 16 vCPUs (Intel Xeon).", "Together these used 37 vCPU-minutes."]}}